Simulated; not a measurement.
{"formula": "Y3CoAlS7", "space_group": "P6_3", "property": "band gap and magnetic moments under pressure", "method": {"name": "r²SCAN, from cells of slightly less and more volume with the shape and atoms relaxed, at 0 K", "program": "dft", "known_error": "In our tests of r²SCAN on nine mostly stiff crystals without moments, the gap's dE/d ln V was on average 1.0 eV from the measured one and its dE/dP 7 meV per GPa, though a soft crystal's error per GPa can be many times that, and those tests say nothing of a magnet's slopes."}, "notes": ["The remaining notes are on the crystal's structure and ground state.", "r²SCAN can choose the wrong magnetic order, or give one to a crystal that really has none."], "caution": "Some of these results are doubtful; see the notes after them.", "values": {"gap_slope_with_pressure_meV_per_GPa": -50.8, "gap_slope_with_log_volume_eV": 3.35, "least_direct_gap_slope_with_log_volume_eV": 3.27, "log_moment_slope_with_log_volume": -0.02, "hydrostatic_bulk_modulus_GPa": 65.9}, "structure": {"cell": {"a": 9.6, "c": 6.146}, "sites": [["Y", "6c", 0.1543, 0.3777, 0], ["Co", "2a", 0, 0, 0.3281], ["Al", "2b", "1/3", "2/3", 0.426], ["S", "2b", "1/3", "2/3", 0.7887], ["S", "6c", 0.0912, 0.5698, 0.2713], ["S", "6c", 0.1019, 0.2351, 0.5929]], "relaxed_in": "r²SCAN", "starting_structure": "a calculated one from the Materials Project"}, "ground_state": {"method": "r²SCAN", "program": "dft", "energy_above_hull_meV_per_atom": 29, "band_gap_eV": 0.68, "magnetic_order": "antiferromagnetic", "kind_of_order_is_decided_in_this_method": false}, "notes_on_the_results": {"notes": ["With 2% less and more volume (steps of 0.02 in ln V), and the shape and atoms relaxed, in the same magnetic order, the pressure changes by +1.38 and −1.25 GPa, which is a bulk modulus of 65.9 GPa. Each 1% of volume changes a by 0.36% and c by 0.29%.", "The r²SCAN gap changes by −68 meV when squeezed and by +66 meV when stretched, so dE/d ln V is 3.35 eV and dE/dP is −50.8 meV per GPa.", "The least direct gap changes by −66 meV when squeezed and by +64 meV when stretched, so its dE/d ln V is 3.27 eV and its dE/dP is −49.5 meV per GPa.", "The integral of the spin density's size, which is 0.26 μB per atom, changes by +0.03% when squeezed and by −0.04% when stretched, so d ln m/d ln V is −0.02.", "Its elastic constants didn't settle whether the structure is mechanically stable, and these results are for it with its symmetry kept.", "The remaining notes are on the crystal's structure and ground state.", "In its magnetic order, a distortion shifts atoms by up to 0.02 Å, which is averaged out in the structure that is given.", "Without a U, the gap in r²SCAN of a compound with moments on an open d shell can be several times too narrow."]}, "run_times": {"this_property": ["r²SCAN relaxation in a fixed cell, 7 runs (48 atoms, 40 k-points, spin-polarised): from 3.1 min (3 steps) to 5.7 min (4 steps) on 16 vCPUs (AMD EPYC), summing to 31 min.", "r²SCAN single point with band energies, 3 runs (48 atoms, 40 k-points, bands at 40 k-points, spin-polarised): 1.7 to 2.4 min each on 16 vCPUs (AMD EPYC), summing to 5.9 min.", "Together these used 9.8 vCPU-hours."]}}